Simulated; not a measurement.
{"formula": "Sr2Si5N8", "space_group": "Pmn2_1", "property": "an insulator's quasiparticle gap, with spin–orbit coupling", "method": {"name": "G₀W₀ with spin–orbit coupling, starting from the crystal as relaxed in r²SCAN", "program": "dft", "run_in": "G₀W₀ with spin–orbit coupling", "as_run": ["G₀W₀ from r²SCAN, by the DFT code, on the structure that r²SCAN relaxed in the DFT code, with the screening's full dependence on frequency and without phonons. Each band edge is then moved as spin–orbit coupling moves it in r²SCAN."], "by_quantity": ["band gap, least direct gap: G₀W₀ from r²SCAN, plus r²SCAN's shift by spin–orbit coupling"], "in_general": "One step of many-body perturbation theory corrects the band edges, usually r²SCAN's. With elements beyond Ni, each then moves as spin–orbit coupling moves it in r²SCAN. Excitons and phonons are left out. On 23 heavy-atom crystals it missed measured gaps by 0.2 eV on average and 0.9 at worst, mostly too wide. Beyond those, CsF's was 0.8 too narrow. Copper's filled d levels make gaps about 1 eV too narrow, probably partly because our basis is incomplete. The DFT code calculates the quasiparticle levels, and r²SCAN's with and without the coupling. Our own scripts extrapolate the first in plane waves and k-points, interpolate them onto the crystal's denser bands, and add the coupling's effect.", "caveats": ["Those differ slightly, which adds to the error of any difference between the runs, and can by itself fail a check.", "No parameter was fitted to measurement, but r²SCAN is G₀W₀'s usual start here because it came nearest to measured gaps in tests, which may have included this crystal."]}, "notes": ["G₀W₀ from r²SCAN, by the DFT code, on the structure that r²SCAN relaxed in the DFT code, with the screening's full dependence on frequency and without phonons. Each band edge is then moved as spin–orbit coupling moves it in r²SCAN."], "caution": "Some of these results are doubtful; see the notes after them.", "values": {"band_gap_by_G₀W₀_plus_r²SCAN's_shift_by_spin–orbit_coupling_in_eV": 5.06, "least_direct_gap_by_G₀W₀_plus_r²SCAN's_shift_by_spin–orbit_coupling_in_eV": 5.1, "excess_of_the_least_direct_gap_over_the_band_gap_by_G₀W₀_plus_r²SCAN's_shift_by_spin–orbit_coupling_in_eV": 0.04}, "structure": {"cell": {"a": 5.707, "b": 6.834, "c": 9.331}, "sites": [["Sr", "2a", 0, 0.117, 0], ["Sr", "2a", 0, 0.1285, 0.3682], ["Si", "2a", 0, 0.5801, 0.9071], ["Si", "2a", 0, 0.5982, 0.4663], ["Si", "2a", 0, 0.9453, 0.6907], ["Si", "4b", 0.2482, 0.6672, 0.1854], ["N", "2a", 0, 0.414, 0.5951], ["N", "2a", 0, 0.5746, 0.0965], ["N", "2a", 0, 0.8093, 0.8462], ["N", "2a", 0, 0.8255, 0.5299], ["N", "4b", 0.2473, 0.0872, 0.6964], ["N", "4b", 0.2494, 0.5559, 0.3573]], "relaxed_in": "r²SCAN", "starting_structure": "a calculated one from the Materials Project"}, "notes_on_the_results": {"notes": ["Band gap in G₀W₀, with spin–orbit coupling: 5.06 eV, indirect, from a point near k = (0, 0.17, 0) to Γ. At their nearest, the two edges' k-points lie 0.15 Å⁻¹ apart. The least direct gap is 5.10 eV, at Γ. Here k is in the reciprocal axes of the conventional cell.", "Without the coupling the band gap is 5.07 eV, indirect, from a point near k = (0, 0.2, 0) to Γ. At their nearest, the two edges' k-points lie 0.18 Å⁻¹ apart. The least direct gap is 5.10 eV, at Γ. In r²SCAN the conduction-band bottom lies elsewhere, at the zone-boundary point k = (0, 0.5, 0). G₀W₀ puts the band there 0.15 eV above its own bottom. The steps and the error that follow are of that gap.", "In r²SCAN, G₀W₀'s two edge states lie 3.74 eV apart. With bare exact exchange in place of r²SCAN's exchange and correlation they would lie 11.6 eV apart, so screening takes back 6.5 eV. The quasiparticles' weights Z are 0.79 at the top and 0.84 at the bottom.", "Convergence: 16 k-points, with the screening and the empty bands cut off at 100 eV, give an unconverged 4.60 eV. Extrapolating the mesh, from 8 and 16 points, changes that by 0.00 eV. Extrapolating the basis, by runs with harder PAW files and cutoffs of up to 260 eV on a coarser mesh, and by a remainder that is fitted to higher cutoffs in small cells, changes it by +0.47 eV. An edge lies between the mesh's points, where the correction is interpolated. The numerical error is about ±0.08 eV, mostly from the basis."], "on_the_method": {"caveats": ["An edge lies between the mesh's points, where the correction is interpolated. The numerical error is about ±0.08 eV, mostly from the basis."], "uncertainty_of_the_calculation": {"band gap": "0.08 eV"}}}, "run_times": {"this_calculation": ["G₀W₀@r²SCAN quasiparticle energies with their ground state, 2 runs (30 atoms, 906 bands, 100 eV screening cutoff): 10 s (2 k-points) and 59 s (8 k-points) on 4 vCPUs (AMD EPYC).", "G₀W₀@r²SCAN quasiparticle energies with their ground state (30 atoms, 16 k-points, 906 bands, 100 eV screening cutoff): 1.9 min on 16 vCPUs (AMD EPYC).", "G₀W₀@r²SCAN quasiparticle energies with their ground state (30 atoms, 2 k-points, 969 bands, 105 eV screening cutoff): 1.8 min on 4 vCPUs (AMD EPYC).", "G₀W₀@r²SCAN quasiparticle energies with their ground state, 2 runs (30 atoms, 2 k-points): 2.8 min (1,832 bands, 165 eV screening cutoff) and 10 min (3,545 bands, 260 eV screening cutoff) on 16 vCPUs (AMD EPYC).", "r²SCAN single point with band energies, 2 runs (30 atoms, 36 k-points): 14 s (bands at 2 k-points) and 31 s (bands at 1 k-point) on 4 vCPUs (AMD EPYC).", "r²SCAN+SOC single point with band energies (30 atoms, 36 k-points, with a search for the band edges over many further k-points): 94 s on 16 vCPUs (AMD EPYC).", "Together these used 4.7 vCPU-hours."]}}